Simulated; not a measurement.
{"formula": "InPO4·2H2O", "space_group": "P2_1/c", "property": "band gap", "method": {"name": "HSE06, without phonons or spin–orbit coupling, but for the values that name the coupling", "program": "dft"}, "values": {"band_gap_eV": 6.04, "gap_type": "direct", "valence_top_at": "Γ", "conduction_bottom_at": "Γ", "least_direct_gap_eV": 6.04, "band_gap_with_spin_orbit_eV": 6.04}, "structure": {"cell": {"a": 5.385, "b": 10.392, "c": 10.083, "beta": 118.81}, "sites": [["In", "4e", 0.123, 0.1714, 0.2112], ["H", "4e", 0.0869, 0.0393, 0.7418], ["H", "4e", 0.3752, 0.1547, 0.5289], ["H", "4e", 0.3588, 0.5466, 0.289], ["H", "4e", 0.4035, 0.6857, 0.0257], ["P", "4e", 0.2675, 0.6431, 0.6742], ["O", "4e", 0.06, 0.6666, 0.7363], ["O", "4e", 0.161, 0.7091, 0.5192], ["O", "4e", 0.1506, 0.5501, 0.2401], ["O", "4e", 0.2962, 0.0034, 0.1601], ["O", "4e", 0.42, 0.1378, 0.4471], ["O", "4e", 0.4413, 0.2012, 0.7147]], "relaxed_in": "r²SCAN", "starting_structure": "a calculated one from the Materials Project"}, "ground_state": {"method": "r²SCAN", "program": "dft", "energy_above_hull_meV_per_atom": 0, "band_gap_eV": 4.82, "magnetic_order": "none"}, "notes_on_the_results": {"notes": ["Spin–orbit coupling doesn't change the gap in r²SCAN on this structure, and so is taken not to change HSE06's."], "on_the_method": {"known_error": "In our tests on 19 crystals other than halides to which it gave over 6 eV, HSE06 missed the measured gap, mostly an edge of absorption, by 0.65 eV on average, and was usually too narrow."}}, "run_times": {"this_property": ["HSE06 single point with band energies (48 atoms, 12 k-points, bands at 6 k-points): 31 s on 16 vCPUs (AMD EPYC).", "r²SCAN+SOC single point with band energies (48 atoms, 24 k-points, with a search for the band edges over many further k-points): 22 s on 16 vCPUs (AMD EPYC).", "Together these used 14 vCPU-minutes.", "Of these, the runs added for a study of the band edges with spin–orbit coupling (methods run: r²SCAN+SOC) used 5.9 vCPU-minutes.", "A calculation may also rest on runs that weren't added for it."]}}